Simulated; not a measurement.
{"formula": "NaAgCa2Br6", "space_group": "R3", "property": "effective masses", "method": {"name": "r²SCAN+rVV10 without spin–orbit coupling or phonons, as the bare bands' conductivity masses, averaged over each edge's carriers at 300 K", "program": "The DFT code and BoltzTraP2 26.3.1", "known_error": "We have no test on bands as narrow as its holes', whose masses depend strongly on the functional, and whose real carriers often hop as small polarons, while in our tests the electrons' masses of 12 semiconductors were 8% off HSE06's."}, "notes": ["A carrier's mass is the harmonic mean over directions.", "The distance to the next band is the least at one k-point, among the states within 0.1 eV of the edge.", "Coordinates of k are in the reciprocal axes of the conventional cell.", "The remaining notes are on the crystal's structure and ground state.", "r²SCAN+rVV10 puts Cu's and Ag's filled d levels too high, so such a compound's gap is typically 1 to 2 eV too narrow, and can close."], "values": {"electron_mass_mₑ": 0.39, "electron_masses_by_direction_mₑ": {"in the ab plane": 0.39, "along c": 0.4}, "electron_density_of_states_mass_mₑ": 0.38, "effective_density_of_conduction_states_at_300_K_per_cm3": 5.9e+18, "conduction_bottom_at": "Γ", "distance_to_the_next_conduction_band_eV": 1.25, "hole_mass_mₑ": 7.8, "hole_masses_by_direction_mₑ": {"in the ab plane": 12, "along c": 4.5}, "hole_density_of_states_mass_mₑ": 11, "effective_density_of_valence_states_at_300_K_per_cm3": 9.8e+20, "valence_top_at": "near k = (0, 0, 0.33)", "distance_to_the_next_valence_band_eV": 0.0}, "structure": {"cell": {"a": 7.212, "c": 19.768}, "sites": [["Na", "3a", 0, 0, 0], ["Ag", "3a", 0, 0, 0.4996], ["Ca", "3a", 0, 0, 0.1919], ["Ca", "3a", 0, 0, 0.6912], ["Br", "9b", 0.0193, 0.3516, 0.7657], ["Br", "9b", 0.0245, 0.6713, 0.2649]], "relaxed_in": "r²SCAN+rVV10", "starting_structure": "a calculated one from the Alexandria database"}, "ground_state": {"method": "r²SCAN+rVV10", "program": "dft", "energy_above_hull_meV_per_atom": 20, "magnetic_order": "none"}, "run_times": {"this_property": ["r²SCAN+rVV10 single point with band energies, 5 runs (10 atoms, 50 k-points): from 8 s (bands at 40 k-points) to 26 s (bands at 320 k-points) on 16 vCPUs, summing to 79 s.", "r²SCAN+rVV10 single point with band energies (10 atoms, 50 k-points, bands at 1 k-point): 13 s on 4 vCPUs (Intel Xeon).", "BoltzTraP2, band interpolation and Boltzmann transport (10 atoms, 3 bands, 379 irreducible k-points): 4 s on 4 vCPUs (AMD EPYC).", "Together these used 22 vCPU-minutes."]}}